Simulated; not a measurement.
{"series": "Permittivity and gap: perovskite CaTiO₃ with 4 K for Ca in 8 formula units, made neutral, with its cations in a quasi-random order, stress-free", "what_changes": "what makes it neutral", "about": "These values are gathered from the members' own records, and the series may have further members that aren't given here. A pair of members is compared in the methods that have both. The methods disagree on it if two put it in opposite orders, each by more than any stated margin, and it's otherwise too close to tell if one is within that margin. Signs are counted likewise. A percentage is null where the mean size is within the margin. Agreement between methods doesn't show that they're right.", "quantities": [{"quantity": "1000 over the mean static permittivity", "methods_and_checks": ["DFT in VASP at 0 K, in small ordered cells, from structures that the learned potential PET-MAD proposed. Each functional has its own relaxations. A ferroelectric cell's permittivity is that of one frozen domain. So a dopant or strain that makes it more polar can lower it here, and yet raise it at room temperature, by bringing the Curie point nearer. No such permittivity has a check against measurements. Of the checks against measurements that bear on such cells, r²SCAN+rVV10 passed 2 and missed 3, as the members' records say. It missed the check of changes with doping and alloying. A doped cell is one arrangement in one shape of cell, either of which can decide the sign of a change. Undoped CaTiO₃'s permittivity in r²SCAN+rVV10 is about 290 to 590 along its axes, against a measured 170 at room temperature (quoted by Železný and others)."], "members": [{"member": "4 Nb for Ti", "note": "As the cell repeats, its added K and Nb atoms form an endless network of sites under 4 Å apart. Its own record lists a doubt."}, {"member": "4 Ta for Ti", "note": "As the cell repeats, its added K and Ta atoms form an endless network of sites under 4 Å apart. Its own record lists a doubt."}]}, {"quantity": "the permittivity between fields of ±1 MV/cm along the most polarisable axis", "methods_and_checks": ["DFT in VASP at 0 K, in small ordered cells, from structures that the learned potential PET-MAD proposed. Each functional has its own relaxations. Of the checks against measurements that bear on such cells, r²SCAN+rVV10 passed none and missed 1, as the members' records say. A doped cell is one arrangement in one shape of cell, either of which can decide the sign of a change."], "members": [{"member": "4 Nb for Ti", "note": "As the cell repeats, its added K and Nb atoms form an endless network of sites under 4 Å apart. Its own record lists a doubt."}, {"member": "4 Ta for Ti", "note": "As the cell repeats, its added K and Ta atoms form an endless network of sites under 4 Å apart. The field switches it in PBEsol. Its own record lists a doubt."}]}, {"quantity": "the gap, in eV", "methods_and_checks": ["DFT in VASP at 0 K, in small ordered cells, from structures that the learned potential PET-MAD proposed. Each functional has its own relaxations, but for the hybrids and any G₀W₀, which are on the r²SCAN+rVV10 structures. Of the checks against measurements that bear on such cells, HSE06 passed 1 and missed none, as the members' records say. A doped cell is one arrangement in one shape of cell, either of which can decide the sign of a change."], "members": [{"member": "4 Nb for Ti", "note": "As the cell repeats, its added K and Nb atoms form an endless network of sites under 4 Å apart. Its own record lists a doubt.", "r²SCAN+rVV10": 2.35, "PBEsol": 1.94, "LDA": 1.96, "HSE06": 3.36, "dielectric-dependent hybrid": 3.44}, {"member": "4 Ta for Ti", "note": "As the cell repeats, its added K and Ta atoms form an endless network of sites under 4 Å apart. Its own record lists a doubt.", "r²SCAN+rVV10": 2.63, "PBEsol": 2.28, "LDA": 2.23, "HSE06": 3.71, "dielectric-dependent hybrid": 3.82}], "agreement": {"margin": 0.02, "all methods": {"on_each_member's_sign": {"agree": 2, "disagree": 0}, "on_each_pair's_order": {"agree": 1, "disagree": 0}}, "PBEsol against r²SCAN+rVV10": {"on_each_member's_sign": {"agree": 2, "disagree": 0}, "on_each_pair's_order": {"agree": 1, "disagree": 0}, "mean_difference": -0.38, "mean_absolute_difference_as_percent_of_the_mean_size": 15.3, "mean_absolute_difference_in_changes_between_members_as_percent_of_their_mean_size": 21.4}, "LDA against r²SCAN+rVV10": {"on_each_member's_sign": {"agree": 2, "disagree": 0}, "on_each_pair's_order": {"agree": 1, "disagree": 0}, "mean_difference": -0.395, "mean_absolute_difference_as_percent_of_the_mean_size": 15.9, "mean_absolute_difference_in_changes_between_members_as_percent_of_their_mean_size": 3.6}, "HSE06 against r²SCAN+rVV10": {"on_each_member's_sign": {"agree": 2, "disagree": 0}, "on_each_pair's_order": {"agree": 1, "disagree": 0}, "mean_difference": 1.04, "mean_absolute_difference_as_percent_of_the_mean_size": 42.0, "mean_absolute_difference_in_changes_between_members_as_percent_of_their_mean_size": 25.0}, "dielectric-dependent hybrid against r²SCAN+rVV10": {"on_each_member's_sign": {"agree": 2, "disagree": 0}, "on_each_pair's_order": {"agree": 1, "disagree": 0}, "mean_difference": 1.14, "mean_absolute_difference_as_percent_of_the_mean_size": 45.8, "mean_absolute_difference_in_changes_between_members_as_percent_of_their_mean_size": 35.7}}}]}